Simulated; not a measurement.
{"formula": "MnCoIrGa", "space_group": "F-43m", "property": "orbital make-up of the electronic states", "method": {"name": "r²SCAN, with Löwdin's projections of the states", "program": "our DFT code", "known_error": "In our tests on 61 crystals, our DFT code and VASP agreed within 0.05 eV on a centre and 1 point on a share nine times in ten, but another choice of orbitals often changes a share by 10 to 60% of itself, and typically moves a centre by 0.1 eV, or by 0.3 for an early metal's d and 0.7 for a metal's p."}, "notes": ["Our DFT code projects the states on free atoms' orbitals, made orthogonal by Löwdin's method, and our own script averages over energy, so counts and shares are approximate.", "A shell's centre is the mean energy of the middle 80% of its filled states, over all its element's atoms, and its marks are the means around their 10% and 90% points. Its count includes its share of the bonds, so a formally empty shell has one too.", "Energies are from the Fermi level, and states are counted down to −12 eV, or −17 for Ga 4s and Ga 4p. A shell may have gaps between its marks, so its centre is a mean and needn't be a level. Weight in a distant band can pull a mark far out, and the centre too.", "Densities of states are of both spins, and are converged to about 5%, except beside narrow peaks and in dips. Those at the Fermi level are averaged over about 0.1 eV, so beside a steep edge they take in its tail.", "The rest of the states lies in shells that aren't named, such as most elements' outer s, or in no orbital, as between the atoms. Most metals' empty p shells aren't projected on, so their neighbours' counts and shares take in part of that weight.", "These states are calculated without spin–orbit coupling, which would split Ir 5d.", "The remaining notes are on the crystal's structure and ground state.", "r²SCAN can give a metal moments that are too large, or that the real one lacks, and can choose the wrong order."], "caution": "The crystal's structure or ground state is in some doubt; see the notes after the results.", "structure": {"cell": {"a": 5.945}, "sites": [["Mn", "4a", 0, 0, 0], ["Co", "4c", 0.25, 0.25, 0.25], ["Ir", "4d", 0.75, 0.75, 0.75], ["Ga", "4b", 0.5, 0.5, 0.5]], "relaxed_in": "r²SCAN", "starting_structure": "a calculated one from the Open Quantum Materials Database"}, "values": {"filled_shells": {"Mn 3d": {"electrons_per_atom": 5.6, "centre_eV": -2.97, "lower_mark_eV": -5.1, "upper_mark_eV": -1.2}, "Co 3d": {"electrons_per_atom": 7.8, "centre_eV": -2.25, "lower_mark_eV": -4.3, "upper_mark_eV": -1.0}, "Ir 5d": {"electrons_per_atom": 8.1, "centre_eV": -3.4, "lower_mark_eV": -5.5, "upper_mark_eV": -1.4}, "Ga 4s": {"electrons_per_atom": 1.2, "centre_eV": -7.87, "lower_mark_eV": -9.8, "upper_mark_eV": -2.8}, "Ga 4p": {"electrons_per_atom": 2.6, "centre_eV": -4.32, "lower_mark_eV": -7.0, "upper_mark_eV": -1.2}}, "states_at_the_fermi_level_per_eV_per_atom": 0.29, "mean_states_per_eV_per_atom_in_ranges_from_the_fermi_level": {"−1.5 to 0 eV": 0.74, "−0.3 to 0 eV": 0.35, "0 to 0.3 eV": 0.29, "0 to 1.5 eV": 0.47}, "shares_at_the_fermi_level_percent": {"Co 3d": 25, "Mn 3d": 25, "Ir 5d": 24, "Ga 4p": 14, "Ga 4s": 2, "the rest": 9}, "states_at_the_fermi_level_per_eV_per_atom_of_its_element": {"Mn 3d": 0.29, "Co 3d": 0.29, "Ir 5d": 0.28, "Ga 4s": 0.024, "Ga 4p": 0.16}}, "ground_state": {"method": "r²SCAN", "program": "our DFT code", "energy_above_hull_meV_per_atom": 0, "magnetic_order": "antiferromagnetic"}, "notes_on_the_results": {"notes": ["Within 1.5 eV of the Fermi level the density of states, per eV and atom and averaged over about 0.1 eV, is highest (1.43) at −1.20 eV. Within 1.5 eV of the Fermi level it is lowest (0.29) at +0.15 eV.", "The remaining notes are on the crystal's structure and ground state.", "In its magnetic order, a distortion strains the crystal by up to 0.5% and shifts atoms by up to 0.03 Å, which is averaged out in the structure that is given."]}, "run_times": {"this_property": ["Our DFT code, r²SCAN single point with density of states (8 atoms, 10×10×10 k-mesh, 18×18×18 k-mesh for the density of states, spin-polarised): 1.9 min on 16 vCPUs (AMD EPYC)."]}}